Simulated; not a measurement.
{"formula": "Ti2Co2Ag", "space_group": "P4/mbm", "property": "Bader charges", "method": {"name": "r²SCAN, with Bader's analysis of the density", "program": "our DFT code", "known_error": "In our tests on over 100 crystals, our DFT code's and VASP's mean charges of an element differed by 0.01 e in the median, and by about 0.3 e at most, in perchlorates, where our DFT code's match a calculation with all the electrons."}, "notes": ["A Bader charge is not an oxidation state: in a salt it's usually smaller, and in an alloy it also counts how the atoms share the space.", "Our own script averages the atoms' charges, and gives any maximum of the density on a bond between two like atoms of a non-metal or metalloid to those atoms.", "Electrons between the atoms, as in an electride, count as an atom's unless the density has a maximum there.", "The remaining notes are on the crystal's structure and ground state.", "r²SCAN puts the magnetic metals Cr, Fe and Co too low in energy beside many of their compounds, so one that has been made can seem unstable, most of all where that element is among its competing phases."], "caution": "The crystal's structure or ground state is in some doubt; see the notes after the results.", "structure": {"cell": {"a": 6.944, "c": 2.876}, "sites": [["Ti", "4g", 0.1593, 0.6593, 0], ["Co", "4h", 0.3658, 0.8658, 0.5], ["Ag", "2b", 0, 0, 0.5]], "relaxed_in": "r²SCAN", "starting_structure": "a calculated one from the Alexandria database"}, "values": {"mean_charges_e": {"Ti": 1.33, "Co": -1.07, "Ag": -0.52}, "mean_basin_volumes_Å3": {"Ti": 9.9, "Co": 15.5, "Ag": 18.5}}, "ground_state": {"method": "r²SCAN", "program": "our DFT code", "energy_above_hull_meV_per_atom": 194, "magnetic_order": "antiferromagnetic"}, "notes_on_the_results": {"notes": ["The remaining notes are on the crystal's structure and ground state.", "DFT often gives a metal weak moments that the real one lacks, so this one's may not be real."]}, "run_times": {"this_property": ["Our DFT code, r²SCAN single point with Bader charges (10 atoms, 600 k-points, spin-polarised): 33 s on 16 vCPUs (AMD EPYC)."]}}